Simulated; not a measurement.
{"fragment": "NH2NH", "formula": "H3N2", "covered_by": "dmbd*, 2 in the cell, or 1.3 a nm²", "abbreviations": {"dmbd": "2,3-dimethylbutadiene, C6H10"}, "face": "Ru(0001)", "about": "Part of a network of reactions for the thermal atomic layer deposition of Ru on itself. The slab was cut from the crystal at rev-vdW-DF2's lattice (a = 2.711, c = 4.276 Å), and is 6.4 Å thick, with its lowest 50% of atoms held. In rev-vdW-DF2's tests of this slab with Cl, CO and an adatom, a finer k-mesh than the energies' moved an energy of adsorption by up to 0.01 eV (0.5%), a wider cell (where the site was the same) by 0.01 eV (0.6%), and more held layers by 0.07 eV (3.3%), where the percentages are of those energies' mean size.", "method": "Plane-wave PAW DFT in our DFT code. rev-vdW-DF2 made the structures and vibrations, from starts that learned potentials proposed, and r²SCAN+rVV10, optB88-vdW and RPBE are single points on those structures. optB88-vdW is close kin to rev-vdW-DF2, so their agreement shows little. RPBE has no dispersion, so it binds large fragments too weakly, to the slab and to each other. A star marks what is adsorbed. Energies are electronic, with no zero-point energy unless they say so. PET-MAD ran with D3 dispersion. The slab is Ru100, with its lowest 50 atoms held, in a cell of 1.59 nm² by 25 Å, with a dipole correction. Its k-mesh is 2×2 shifted for structures and 3×3 shifted for energies, which are extrapolated from a Gaussian smearing of 0.2 eV. Each energy had a search for lower electronic states. rev-vdW-DF2's also tested for a magnet, and the other methods have spin only where it found one. In a bond or a structure the slab's atoms are marked (s) and the layer's (l), and z is from the slab's highest atom under the layer alone. Atoms count as bonded within 1.22 times the sum of their covalent radii plus 0.1 Å, and hollows of different stacking aren't told apart. Wavenumbers are with the slab held still, so by the reduced mass the stretch of a bond to one of its atoms is too low, by up to about half where that atom is much the lighter. The layer is held still too, so the stretch of a heavy atom's bond to one of its light atoms can be several times too low. The layer's copies are spectators, and whatever the equation names is added to them. Every structure has that same count, which stay whole on the slab but are arranged anew, and its energy is taken against the layer alone, as its own search arranged it, which needn't be the lowest way. What is added can squeeze the spectators into the rest of a small cell, which can cost more than on a wide face at this coverage. Only a metal atom that is added, bare or in a complex, may bond to spectators, and not if one of its ligands is their like. Any other bond to one counts as another species, and so as another step. Whether such a layer would form, or last at a process's temperature, isn't tested here.", "the_layer_alone_in_rev-vdW-DF2": {"copies_by_their_bonds": {"C to 1 Ru (×2); C to 2 Ru; C to 3 Ru; H to 1 Ru (×2)": 1, "C to 1 Ru (×3); C to 3 Ru": 1}}, "known_errors": ["Against 9 binding energies of H, O and small molecules on Ru, Rh and Ir, derived from measurements, the mean absolute error was 0.33 eV (29% of the mean size) in rev-vdW-DF2, 0.49 (43%) in r²SCAN+rVV10, 0.33 (29%) in optB88-vdW and 0.29 (25%) in RPBE. In rev-vdW-DF2, all of them were too strong. RPBE's error is mostly that of NH₃ and two alkanes, which it binds too weakly or not at all. In rev-vdW-DF2, 7 differences between them of over 0.2 eV (0.61 on average) were 25% off, and 100% had the right sign. So rev-vdW-DF2 missed our pass mark (0.2 eV and 25%, with differences under 50% off and 85% right in sign). Trends between faces are barely tested. No measured case had a halogen, a precursor or a large ligand, or was on Mo or a compound.", "That check is of clean faces. Among spectators only two values were checked, water's binding among O on Ru and CO's barrier to burning among O on Rh (with 0.44 of a layer, against the measured 0.5), and the mean absolute error was 0.18 eV (20% of the mean size) in rev-vdW-DF2, 0.33 (37%) in r²SCAN+rVV10, 0.18 (21%) in optB88-vdW and 0.27 (30%) in RPBE. These are too few for a pass.", "A lower arrangement may exist. A fragment that is no step's reactant has seldom had such a start.", "Of 161 random states and tops on covered faces, a search twice as long from another seed found one lower by over 0.1 eV for 29 (18%), by 1.12 eV at most, and only a higher one for 25. It found one for 1 of the 2 that had none.", "In 14 random cases with no spin in the narrower cells, VASP's r²SCAN+rVV10 gave the saddles' heights over their two ends within 0.008 eV of this program's on average (1.0% of their mean size), and 0.04 eV at worst."], "search": "The learned potential PET-MAD relaxed 73 starts, and then 32 changes to the lowest. Some were set aside, as it bonded to a spectator (1 start). Another learned potential relaxed the lowest again. DFT relaxed 4 of the proposed structures.", "reaction": "2 NH3(g) → NH2NH* + 1.5 H2(g)", "its_energy_eV": {"covered": {"rev-vdW-DF2": 0.28, "r²SCAN+rVV10": 0.33, "optB88-vdW": 0.38, "RPBE": 1.35, "range": "1.07 eV, 183% of their mean size (0.10 eV without RPBE)", "signs": "agree"}, "clean": {"rev-vdW-DF2": 0.04, "r²SCAN+rVV10": 0.05, "optB88-vdW": 0.08, "RPBE": 1.09}}, "rise_from_the_clean_face_eV": {"rev-vdW-DF2": 0.24, "r²SCAN+rVV10": 0.28, "optB88-vdW": 0.3, "RPBE": 0.26, "range": "0.06 eV, 22% of their mean size (0.06 eV without RPBE)", "signs": "agree"}, "in_rev-vdW-DF2": {"bonded": "N to 2 Ru; N to 1 Ru", "bonded_on_the_clean_face": "N to 2 Ru; N to 1 Ru", "bonds_to_the_slab_Å": {"N1–Ru(s)": [2.12, 2.13], "N3–Ru(s)": [2.17]}, "own_bonds_Å": {"N1–H2": 1.03, "N1–N3": 1.45, "N3–H4": 1.03, "N3–H5": 1.03}, "bader_charge_e": -0.3, "bader_charges_e": {"N1": -0.7, "H2": 0.34, "N3": -0.69, "H4": 0.37, "H5": 0.37}, "work_function_eV": {"the_layer_alone": 4.05, "with_it": 3.68}, "wavenumbers_cm-1": "188 235 333 387 470 602 674 885 1022 1190 1294 1540 3255 3287 3353", "to_the_nearest_spectators_Å": ["H2–H(l) 2.28", "H2–H(l) 4.44"], "structure_Å": "N1 0.00 0.00 1.57; H2 0.00 -0.60 2.40; N3 0.01 1.40 1.93; H4 -0.83 1.66 2.46; H5 0.87 1.65 2.45; Ru(s) -1.33 -0.24 -0.07; Ru(s) 1.34 -0.27 -0.06; Ru(s) 0.00 2.14 -0.10; H(l) -0.25 -2.78 1.79; H(l) 4.09 -2.24 2.95"}, "notes": ["Some of the clean face's values are from a cell of another width."], "run_times": ["a search for a fragment's layers with the learned potential PET-MAD (212 atoms): 4,407 s on 16 vCPUs (AMD EPYC).", "anneals by molecular dynamics, and relaxations with a learned potential, and not DFT (132 atoms): 113 s on one shared H100.", "relaxations with a learned potential, and not DFT, 2 runs (132 to 137 atoms): 1 to 2 s each on one shared H100.", "rev-vdW-DF2 relaxation of a slab in our DFT code, 8 runs (132 to 137 atoms): 158 to 810 s each on 16 vCPUs (AMD EPYC, Intel Xeon).", "a run of our DFT code that needed more memory (132 atoms): 815 s on 16 vCPUs (AMD EPYC).", "rev-vdW-DF2 single point on a slab in our DFT code, with a search for lower electronic states (132 atoms): 463 s on 32 vCPUs (AMD EPYC).", "a search for a fragment's poses with the learned potential PET-MAD (105 atoms): 155 s on 16 vCPUs (AMD EPYC).", "a search for a fragment's poses among spectators with the learned potential PET-MAD (137 atoms): 455 s on 16 vCPUs (AMD EPYC).", "r²SCAN+rVV10 single point on a slab in our DFT code, with a search for lower electronic states, 2 runs (132 to 137 atoms): 349 to 435 s each on 16 vCPUs (AMD EPYC).", "optB88-vdW single point on a slab in our DFT code, with a search for lower electronic states, 2 runs (132 to 137 atoms): 102 to 140 s each on 16 vCPUs (AMD EPYC).", "RPBE single point on a slab in our DFT code, with a search for lower electronic states, 2 runs (132 to 137 atoms): 95 to 103 s each on 16 vCPUs (AMD EPYC).", "rev-vdW-DF2 single point on a slab in our DFT code, with a search for lower electronic states, 2 runs (132 to 137 atoms): 83 to 1,206 s each on 16 vCPUs (AMD EPYC).", "rev-vdW-DF2 force constants of an adsorbate by finite differences in our DFT code (137 atoms): 1,298 s on 16 vCPUs (AMD EPYC)."]}